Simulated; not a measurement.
{"formula": "ZnGa2S4", "space_group": "I-4", "property": "point defect", "of": {"defect": "N on S's site"}, "method": {"name": "r²SCAN supercell at one k-point, searched from several starting structures in PBEsol, corrected for its size, and set against HSE06's band edges", "program": "VASP 6.6.1, with our DFT code for the band edges and the permittivity, and pydefect 0.10.1 for the correction", "known_error": "Twenty-four acceptors' levels were 0.26 eV from measured ones on average, and mostly too deep; formation energies were 0.5 eV off for Schottky and Frenkel pairs, nearly all in halides, and a like calculation of neutral oxygen vacancies was 0.8 eV off."}, "notes": ["Charges from +3 to −1 were calculated, in a supercell of 56 atoms whose images lie 10.6 Å apart. There, at one mean-value k-point, away from Γ, VASP relaxed 15 defect structures with PBEsol, and then, with r²SCAN, the best at each charge that the defect held. A relaxation stops, often at its first step in the second functional, once it is predicted to gain under 4 meV more in the first or 8 meV in the second, and that gain is counted. One that runs out of steps may have up to 50 meV left. The size correction (after Kumagai and Oba) uses a static permittivity of 8.4 to 8.9 by axis.", "N₂ is taken as no richer than at 1000 K and 1 bar, and all else is at 0 K.", "The remaining notes are on the crystal's structure and ground state.", "The gap in r²SCAN is typically 20 to 30% too narrow, by our tests."], "caution": "Some of these results are doubtful; see the notes after them.", "structure": {"cell": {"a": 5.311, "c": 10.399}, "sites": [["Zn", "2a", 0, 0, 0], ["Ga", "2b", 0, 0, 0.5], ["Ga", "2c", 0, 0.5, 0.25], ["S", "8g", 0.241, 0.2503, 0.6301]], "relaxed_in": "r²SCAN", "starting_structure": "a calculated one from the Materials Project"}, "values": {"host_band_gap_eV": 3.54, "stable_charges": null, "transition_levels": [{"charges": "+2/+1", "above_valence_band_eV": null, "below_conduction_band_eV": null}, {"charges": "+1/0", "above_valence_band_eV": null, "below_conduction_band_eV": null}, {"charges": "0/-1", "above_valence_band_eV": 1.38, "below_conduction_band_eV": 2.16}], "formation_energy_with_fermi_level_at_valence_band_top_eV": {"+3": 2.42, "+2": 2.15, "+1": null, "0": 2.47, "-1": 3.85}, "formation_energy_with_fermi_level_in_mid_gap_eV": 2.08, "growth_for_these_energies": {"favours_the_defect": "most", "chemical_potentials_from_elements_at_0_K_eV": {"N": -1.03, "S": -1.16}, "in_equilibrium_with": ["N₂ gas at 1000 K and 1 bar", "solid ZnS from the Materials Project", "solid GaS from the Materials Project"]}, "unpaired_electrons": {"+2": 1, "+1": 0, "0": 1, "-1": 0}, "capture_of_a_carrier": {"charge_before": 0, "captures": "electron", "zero_phonon_line_eV": 2.16, "relaxation_energy_eV": 0.55, "mean_phonon_energy_meV": 35, "huang_rhys_factor": 15.7, "classical_barrier_to_nonradiative_capture_eV": 1.18, "emission_peak_if_radiative_eV": 1.61, "emission_width_at_300_K_eV": 0.43}}, "ground_state": {"method": "r²SCAN", "program": "our DFT code", "energy_above_hull_meV_per_atom": 0, "magnetic_order": "none"}, "notes_on_the_results": {"notes": ["Aligned by the mean electrostatic potential, HSE06's valence-band top lies 0.41 eV below r²SCAN's, and its conduction-band bottom 0.20 eV above r²SCAN's, whose gap is 2.93 eV with the supercell's settings. Unless it is said below, a deep level stays put while those edges move, so its depth changes by that edge's shift.", "At a charge of −1, it has 2 Ga at 1.86 Å and 1 Zn at 1.93 Å, where S had 2 Ga at 2.29 Å and 1 Zn at 2.34 Å, and lies 0.4 Å off the site. At a charge of 0, with one unpaired electron and 80% of the atoms' spin on one N, it has 2 Ga at 1.95 Å and 1 Zn at 1.99 Å, where S had 2 Ga at 2.29 Å and 1 Zn at 2.34 Å, and lies 0.6 Å off the site. At a charge of +2, with one unpaired electron and 82% of the atoms' spin on one N and one S, it has 1 S at 1.65 Å and 2 Ga at 2.02 Å, where S had 2 Ga at 2.29 Å and 1 Zn at 2.34 Å (of which 1 Zn is now 3.96 Å away), and lies 1.1 Å off the site, and one S atom has moved 1.3 Å towards the defect's site.", "At a charge of +3 it or the atoms near it can rearrange, but the best such structure that was found misses being stable by 0.26 eV where it comes nearest: it has 1 S at 1.59 Å and 2 Ga at 2.02 to 2.06 Å, where S had 2 Ga at 2.29 Å and 1 Zn at 2.34 Å (of which 1 Zn is now 3.67 Å away), and lies 0.8 Å off the site, and one S atom has moved 1.7 Å towards the defect's site.", "At a charge of 0 the defect can capture an electron from the conduction-band bottom, which frees 2.16 eV. The atoms then move, by 2.1 amu^½ Å in mass-weighted distance, and give 0.55 eV to phonons, so the emission peaks at 1.61 eV. Of that relaxation, 0.12 eV is the correction for the cell's size, mostly for the ions' polarisation beyond it. The motion and its forces are only those within the cell. By the forces that set off that motion, the phonons' mean energy is 35 meV, and so the Huang–Rhys factor is 16. That makes the band 0.33 eV wide at half its height in the cold, and 0.43 eV at 300 K. The two states' parabolas cross 1.2 eV up, which is the classical barrier to capture without light. Any error in HSE06's gap passes into these energies. Stiff modes rule the phonons' mean energy, so the Huang–Rhys factor is a lower bound. In our tests in GaN, this method's emission peaks were 0.15 to 0.9 eV too low.", "The closed shell at a charge of +1 came out unstable beside a stable open one, from whose structure it wasn't started. So a lower form or spin of it may have been missed, and its energy and levels aren't settled.", "These numbers aren't settled, and are only for information. The charges that came out stable are +2, 0 and −1. With the Fermi level at the valence-band top, the formation energy came out at 2.87 eV at a charge of +1. Counted from the valence-band top, the runs put the level (+2/0) at 0.16 eV.", "Its structure at a charge of +1 isn't described here, and may differ by bonds that are broken or made. Only the nearest neighbours are listed, so longer bonds may be left out. HSE06 often makes so wide a gap too narrow, by a few tenths of an eV or, in the widest, by over 2 eV, so levels may lie further from one edge or both than is given, and one just inside the true gap may be missed. The edges' error also passes into the formation energies of charged states, and of those with a shallow or localised carrier."]}, "run_times": {"this_property": ["Our DFT code, r²SCAN single point (7 atoms, 75 k-points): 6 s on 4 vCPUs (AMD EPYC).", "Our DFT code, HSE06 single point with band energies (7 atoms, 75 k-points, bands at 3 k-points): 35 s on 16 vCPUs (AMD EPYC).", "Our DFT code, r²SCAN single point with band energies (7 atoms, 128 k-points, bands at 4 k-points): 7 s on 4 vCPUs (AMD EPYC).", "Our DFT code, r²SCAN DFPT Γ-point phonons, permittivity and Born charges with their ground state (7 atoms, 5×5×5 k-mesh, further k-points of its own for the field's response): 15 s on 16 vCPUs (AMD EPYC).", "pydefect, finite-size charge corrections, 18 runs: 2 to 3 s each on 4 vCPUs, summing to 49 s.", "Its runs, timed or not, include those on the perfect crystal, and any on an element, but not those behind its hull of competing phases."]}}